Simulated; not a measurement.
{"formula": "DyCoGa", "space_group": "Pnma", "property": "orbital make-up of the electronic states", "method": {"name": "r²SCAN, with Löwdin's projections of the states", "program": "our DFT code", "known_error": "In our tests on 61 crystals, our DFT code and VASP agreed within 0.05 eV on a centre and 1 point on a share nine times in ten, but another choice of orbitals often changes a share by 10 to 60% of itself, and typically moves a centre by 0.1 eV, or by 0.3 for an early metal's d and 0.7 for a metal's p."}, "notes": ["Our DFT code projects the states on free atoms' orbitals, made orthogonal by Löwdin's method, and our own script averages over energy, so counts and shares are approximate.", "A shell's centre is the mean energy of the middle 80% of its filled states, over all its element's atoms, and its marks are the means around their 10% and 90% points. Its count includes its share of the bonds, so a formally empty shell has one too.", "Energies are from the Fermi level, and states are counted down to −12 eV, or −17 for Dy 5d, Ga 4s and Ga 4p. A shell may have gaps between its marks, so its centre is a mean and needn't be a level. Weight in a distant band can pull a mark far out, and the centre too.", "Densities of states are of both spins, and are converged to about 5%, except beside narrow peaks and in dips. Those at the Fermi level are averaged over about 0.1 eV, so beside a steep edge they take in its tail.", "The rest of the states lies in shells that aren't named, such as most elements' outer s, or in no orbital, as between the atoms. Most metals' empty p shells aren't projected on, so their neighbours' counts and shares take in part of that weight.", "The d shell of Dy is wide enough to take in part of the neighbours' states, so its weight in the filled states and at the Fermi level can be too high.", "The remaining notes are on the crystal's structure and ground state.", "Dy is calculated as trivalent, with its 4f electrons held in the core, so their moment and levels are left out. Its PAW file is pslibrary's, regenerated with an added f projector that was set by agreement with VASP.", "r²SCAN puts the magnetic metals Cr, Fe and Co too low in energy beside many of their compounds, so one that has been made can seem unstable, most of all where that element is among its competing phases.", "r²SCAN can give a metal moments that are too large, or that the real one lacks, and can choose the wrong order."], "caution": "The crystal's structure or ground state is in some doubt; see the notes after the results.", "structure": {"cell": {"a": 7.194, "b": 4.414, "c": 6.764}, "sites": [["Dy", "4c", 0.023, 0.25, 0.194], ["Co", "4c", 0.3472, 0.25, 0.9305], ["Ga", "4c", 0.1935, 0.25, 0.6064]], "relaxed_in": "r²SCAN", "starting_structure": "a calculated one from the Materials Project"}, "values": {"filled_shells": {"Dy 5d": {"electrons_per_atom": 2.3, "centre_eV": -2.21, "lower_mark_eV": -6.2, "upper_mark_eV": -0.4}, "Co 3d": {"electrons_per_atom": 7.8, "centre_eV": -1.93, "lower_mark_eV": -3.2, "upper_mark_eV": -0.7}, "Ga 4s": {"electrons_per_atom": 1.2, "centre_eV": -6.72, "lower_mark_eV": -8.0, "upper_mark_eV": -3.4}, "Ga 4p": {"electrons_per_atom": 2.5, "centre_eV": -2.39, "lower_mark_eV": -4.6, "upper_mark_eV": -0.6}}, "states_at_the_fermi_level_per_eV_per_atom": 0.61, "mean_states_per_eV_per_atom_in_ranges_from_the_fermi_level": {"−1.5 to 0 eV": 1.05, "−0.3 to 0 eV": 0.66, "0 to 0.3 eV": 0.61, "0 to 1.5 eV": 0.54}, "shares_at_the_fermi_level_percent": {"Co 3d": 38, "Dy 5d": 34, "Ga 4p": 20, "Ga 4s": 1, "the rest": 6}, "states_at_the_fermi_level_per_eV_per_atom_of_its_element": {"Dy 5d": 0.62, "Co 3d": 0.69, "Ga 4s": 0.025, "Ga 4p": 0.36}}, "ground_state": {"method": "r²SCAN", "program": "our DFT code", "energy_above_hull_meV_per_atom": 25, "magnetic_order_without_4f_moments": "antiferromagnetic"}, "notes_on_the_results": {"notes": ["Within 1.5 eV of the Fermi level the density of states, per eV and atom and averaged over about 0.1 eV, is highest (1.74) at −1.00 eV. Within 1.5 eV of the Fermi level it is lowest (0.26) at +1.10 eV.", "The remaining notes are on the crystal's structure and ground state.", "Learned potentials relaxed some other structures of this formula and put them higher, and DFT didn't calculate them, so one may still be lower."]}, "run_times": {"this_property": ["Our DFT code, r²SCAN single point with density of states (12 atoms, 240 k-points, 1,350-point k-mesh for the density of states, spin-polarised): 2.2 min on 16 vCPUs (AMD EPYC)."]}}